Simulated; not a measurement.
{"formula": "Na2BiCuF8", "space_group": "P-1", "property": "spin–orbit splittings at the band edges", "method": {"name": "r²SCAN with spin–orbit coupling", "program": "dft", "known_error": "In our tests on 11 semiconductors with no atom heavier than tellurium, r²SCAN's split-off energies were typically 5% under the measured ones (in Carrier and Wei, arXiv:cond-mat/0403409), while its gaps are usually too narrow, and its spin splittings have had only one test against measurement (Sakano et al., arXiv:1205.3005)."}, "notes": ["The bands, and so the gap, were made self-consistent with spin–orbit coupling, with no atom moved.", "The crystal has an inversion, which with time reversal keeps every level twofold, so no band's spins are split.", "Coordinates of k are in the reciprocal axes of the conventional cell.", "The remaining notes are on the crystal's structure and ground state.", "r²SCAN puts Cu's and Ag's filled d levels too high, so such a compound's gap is typically 1 to 2 eV too narrow, and can close."], "structure": {"cell": {"a": 3.701, "b": 5.029, "c": 9.156, "alpha": 85.61, "beta": 90.56, "gamma": 86.6}, "sites": [["Na", "2i", 0.5031, 0.4715, 0.2822], ["Bi", "1a", 0, 0, 0], ["Cu", "1b", 0, 0, 0.5], ["F", "2i", 0.0157, 0.3266, 0.8222], ["F", "2i", 0.0387, 0.1758, 0.3289], ["F", "2i", 0.3571, 0.767, 0.4624], ["F", "2i", 0.4901, 0.2048, 0.092]], "relaxed_in": "r²SCAN", "starting_structure": "a calculated one from the Alexandria database"}, "values": {"r²SCAN_gap_without_the_coupling_eV": 0.3, "r²SCAN_gap_with_the_coupling_eV": 0.27, "valence_top_at": "zone-boundary point k = (0.5, 0, −0.5)", "conduction_bottom_at": "zone-boundary point k = (0, 0, 0.5)", "valence_spin_splitting_meV": 0, "valence_spin_splitting_coefficient_α_eV_Å": 0, "conduction_spin_splitting_meV": 0, "conduction_spin_splitting_coefficient_α_eV_Å": 0}, "ground_state": {"method": "r²SCAN", "program": "dft", "energy_above_hull_meV_per_atom": 86, "magnetic_order": "none"}, "notes_on_the_results": {"notes": ["Without the coupling, neither edge is a threefold level that lies clear of the other bands, so no split-off energy is given."]}, "run_times": {"this_property": ["r²SCAN+SOC single point with band energies (12 atoms, 96 k-points, with a search for the band edges over many further k-points): 20 s on 16 vCPUs (Intel Xeon)."]}}